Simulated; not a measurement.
{"subject": "A step of wet etching: the Si–O bond of Si(C₆H₅)(OH)₂–OSiH₃, attacked in water by H₃PO₄, with 3 further water molecules", "context": "The cluster is a free molecule that stands for one site of a low-k film or a silane's monolayer, with no lattice to hold it. The etchant is met in hot phosphoric acid. Clusters and etchants are crossed systematically, so this needn't be a workable etch, and one step's rate isn't a film's etch rate.", "cluster_smiles": "O[Si:1](O)(c1ccccc1)[O:2][SiH3]", "etchant_smiles": "[OH:3]P(O)(O)=O", "numbered_atoms": "1 is the centre, 2 leaves it, and 3 or an atom like it attacks. Protons on N, O, S and halogens are free to move, so the names are of the starting forms.", "total_charge": 0, "method": {"search": "A learned potential (OrbMol-v2), with a correction for the solvent that we fitted to DFT, searched at random for the complexes, intermediates and saddles, with protons passing directly or by way of the other molecules. It kept only paths on which the named etchant breaks the named bond, though a water may bind the centre too, and which leave the cluster's other bonds whole. So an attack by another of the molecules, on another bond or on a capping group may be faster. Most of that search ran on a quicker network that we taught to copy the potential, which then refined the lowest. All structures are closed shells, so no path by way of radicals, or of the solid's own electrons and holes, was searched.", "structures_and_vibrations": "B3LYP-D4 in PySCF, in a C-PCM continuum of water with SMD's radii (but at least 2 Å for metals), then converged the lowest candidates, followed each saddle downhill to both its ends by relaxations in short steps, and gave the vibrations, by differences of its forces. Its basis is def2-SVP on H to F, and def2-TZVP on heavier atoms without the main groups' f functions, with diffuse functions on N, chalcogens and halogens. Every structure, vibration and energy here is from DFT or beyond. ", "energies": "Final energies are single points by PySCF, in the def2-TZVPD basis with density fitting, in SMD's continuum of water at 25 °C, with SMD18's radii for Br and I and at least 2 Å for each metal. Elements past Kr have def2's scalar-relativistic core potentials, and there is no other relativity, no spin–orbit coupling and no counterpoise correction. The second continuum is C-PCM, with 1.2 times the van der Waals radii (1.32 Å for H, and at least 2.4 Å for metals) and no surface tensions. The values in a vacuum are on the same structures. There most ions with two or more negative charges don't bind their last electrons, which only the basis holds in. CCSD(T) is a composite estimate of its basis limit in a vacuum, with ωB97M-V's solvation energy added: Hartree–Fock in quadruple zeta, MP2's correlation extrapolated from triple and quadruple zeta (both by PySCF), and Psi4's DLPNO-CCSD(T) less its local MP2 in triple zeta, with its normal cut-offs, but for a tight one on pairs and looser ones on triples. The bases are jun-cc-pV(n+d)Z for H, B to F and Al to Cl, cc-pwCVnZ for the d block, and aug-cc-pwCVnZ less its highest diffuse shell for the heavier p block, with core potentials from Cu on. The d block's outer cores and the heavier p block's d shells are correlated, and other cores are frozen. On 14 small reactions of ours, the local approximation was 0.014 eV (0.6% of their mean size) from canonical CCSD(T) on average, and at most 0.04 eV (3%), and bound every complex a little too weakly.", "charges_and_bond_orders": "Charges, Wiberg's bond orders (both in intrinsic atomic orbitals) and frontier levels are ωB97M-V's in SMD. Atoms are numbered by their lines in that point's own structure, and angles are in degrees.", "free_energies": "A free energy adds to each method's energy the zero-point and thermal terms of a rigid rotor and harmonic oscillator, with Grimme's free-rotor entropy for soft modes, at 1 mol/L. Each state is the lowest arrangement that was found for it, with no symmetry number or entropy of conformers, so values are for one bond. Changes of conformer and of hydrogen bonds, the moves of protons away from an intermediate's centre or within the reactants' and products' complexes, and a metal's uptake of water are all taken to be fast.", "barriers_and_rates": "The barrier is the largest rise in free energy along the path, from the separate reactants, their complex, or any intermediate that is reached before that rise's top. B3LYP-D4, with estimated thermal terms, judges which minima off the path are so reached. But where such a minimum seemed deep enough to raise the barrier, and its way in lay within about 30 kJ/mol of that top, ωB97M-V at 25 °C settles it for all methods. Every method's barrier is along the path that is lowest by ωB97M-V, which needn't be its own lowest. Rates are Eyring's, with no tunnelling or recrossing. The continuum is that of pure water at 25 °C at every temperature, which is a rough stand-in for a hot or concentrated bath, and its own entropy is counted in the energy. Bringing molecules together costs a gas's entropy here, so a barrier from the separate reactants probably grows too fast with temperature, by roughly 15 kJ/mol in 100 K, and these rates give no reliable activation energy."}, "known_errors": "These calculations missed their check against measurements, in every method. On 31 measured rates of molecules in water, ωB97M-V's barriers are 13 kJ/mol (17%) off on average, which is over a hundredfold in rate. It orders 49 of 53 clearly different pairs of molecules' rates rightly, but its differences are about as far off as the measured ones are large. Against 19 etch rates of Si, Ge and their compounds, each taken as one site's barrier, it's 27 kJ/mol (30%) off, and orders only 16 of 21 clear pairs rightly, so it doesn't predict selectivities. Its 22 activation energies are 30 kJ/mol (51%) too low on average. No molecule tested an oxidation, fluoride's attack on Si, or any bond of Si or Ge but Si–O, and nothing tested HfO₂, ZrO₂, a low-k film or any III–V compound but AlN. For Si–O bonds, ωB97M-V's barriers are 13 kJ/mol (19%) too high on average for four methylsiloxanes with H₃O⁺ and OH⁻, but 30 (30%) too low against six etch rates of silica. In our own tests, three new searches in place of the one, with an earlier and less thorough way of following them up, moved 102 barriers by 4 kJ/mol (6%) on average, 13 of them by over 10, and by at most 26. Converging and vibrating the structures again in a triple-zeta basis on every atom moved 21 smaller cases' barriers by 1.2 kJ/mol (1.4%) on average, and by at most 4. The forces leave out the grid's response. Adding it, on a finer grid, moved 34 structures' free energies by 0.3 kJ/mol on average (0.4% of a typical barrier), and by at most 3.", "separate_reactants": {"about": "The zero of every level is the cluster alone at 1 mol/L, and the etchant together with its waters at 1 mol/L, each in the continuum.", "cluster": {"centre": "Si2", "centre's_charge": 1.84, "centre's_neighbours": [{"atoms": "Si2–O4", "group": "O(Si), which leaves", "length_ang": 1.632, "bond_order": 0.72, "charge": -1.02, "hydrogen_bonds_accepted": 0}, {"atoms": "Si2–O1", "group": "OH", "length_ang": 1.642, "bond_order": 0.77, "charge": -0.91, "hydrogen_bonds_accepted": 0, "angle_from_the_leaving_atom": 111}, {"atoms": "Si2–O3", "group": "OH", "length_ang": 1.648, "bond_order": 0.75, "charge": -0.91, "hydrogen_bonds_accepted": 0, "angle_from_the_leaving_atom": 103}, {"atoms": "Si2–C6", "group": "C(C)(C)", "length_ang": 1.848, "bond_order": 0.75, "charge": -0.46, "angle_from_the_leaving_atom": 111}], "highest_filled_eV": -9.468, "lowest_empty_eV": 0.739}, "etchant_with_its_waters": {"molecules": "H₃PO₄ + 3 H₂O", "highest_filled_eV": -11.023, "imaginary_modes_counted_as_real_per_cm": ["14i"]}}, "mechanism": "associative: the centre takes a new group, and the bond breaks afterwards", "lowest_path_found": [{"point": "the reactants' complex", "molecules": "Si₂C₆H₁₀O₃ + H₃PO₄ + 3 H₂O", "free_energy_at_25_C_kJ_per_mol": {"ωB97M-V": 15.7, "PBE0-D3(BJ)": 9.3, "r²SCAN-D4": 9.1, "LC-ωPBE-D3(BJ)": 14.6, "ωB97M-V in C-PCM": 15.9}, "energy_without_thermal_terms_by_ωB97M-V_kJ_per_mol": -50.2, "centre": "Si2", "centre's_charge": 1.84, "centre's_neighbours": [{"atoms": "Si2–O10", "group": "O(Si), which leaves", "length_ang": 1.628, "bond_order": 0.74, "charge": -1.01, "hydrogen_bonds_accepted": 0}, {"atoms": "Si2–O1", "group": "OH", "length_ang": 1.629, "bond_order": 0.79, "charge": -0.93, "hydrogen_bonds_accepted": 0, "angle_from_the_leaving_atom": 106}, {"atoms": "Si2–O3", "group": "OH", "length_ang": 1.662, "bond_order": 0.7, "charge": -0.86, "hydrogen_bonds_accepted": 1, "angle_from_the_leaving_atom": 109}, {"atoms": "Si2–C4", "group": "C(C)(C)", "length_ang": 1.849, "bond_order": 0.75, "charge": -0.46, "angle_from_the_leaving_atom": 112}]}, {"point": "saddle 1", "what": "Between the two ends of its descents, Si2–O16 forms.", "unstable_mode_per_cm": "75i", "that_mode_mostly_changes": ["Si2–O16"], "free_energy_at_25_C_kJ_per_mol": {"ωB97M-V": 52.2, "PBE0-D3(BJ)": 54.9, "r²SCAN-D4": 50.2, "LC-ωPBE-D3(BJ)": 54.8, "ωB97M-V in C-PCM": 45.1}, "energy_without_thermal_terms_by_ωB97M-V_kJ_per_mol": -21.7, "note": "By ωB97M-V, with the thermal terms, it lies under a neighbouring minimum, and so is no barrier from that side.", "centre": "Si2", "centre's_charge": 1.8, "centre's_neighbours": [{"atoms": "Si2–O10", "group": "O(Si), which leaves", "length_ang": 1.676, "bond_order": 0.66, "charge": -1.02, "hydrogen_bonds_accepted": 0}, {"atoms": "Si2–O1", "group": "OH", "length_ang": 1.667, "bond_order": 0.71, "charge": -0.87, "hydrogen_bonds_accepted": 1, "angle_from_the_leaving_atom": 100}, {"atoms": "Si2–O3", "group": "OH", "length_ang": 1.664, "bond_order": 0.72, "charge": -0.87, "hydrogen_bonds_accepted": 1, "angle_from_the_leaving_atom": 100}, {"atoms": "Si2–C4", "group": "C(C)(C)", "length_ang": 1.854, "bond_order": 0.74, "charge": -0.43, "angle_from_the_leaving_atom": 103}, {"atoms": "Si2–O16", "group": "O(P)", "length_ang": 2.32, "bond_order": 0.18, "charge": -1.0, "hydrogen_bonds_accepted": 0, "angle_from_the_leaving_atom": 174}]}, {"point": "intermediate 1", "what": "an adduct", "molecules": "Si₂C₆H₁₃PO₇ + 3 H₂O", "free_energy_at_25_C_kJ_per_mol": {"ωB97M-V": 53.6, "PBE0-D3(BJ)": 50.9, "r²SCAN-D4": 46.9, "LC-ωPBE-D3(BJ)": 51.0, "ωB97M-V in C-PCM": 46.7}, "energy_without_thermal_terms_by_ωB97M-V_kJ_per_mol": -25.1, "centre": "Si2", "centre's_charge": 1.78, "centre's_neighbours": [{"atoms": "Si2–O10", "group": "O(Si), which leaves", "length_ang": 1.737, "bond_order": 0.58, "charge": -1.04, "hydrogen_bonds_accepted": 0}, {"atoms": "Si2–O1", "group": "OH", "length_ang": 1.688, "bond_order": 0.69, "charge": -0.87, "hydrogen_bonds_accepted": 1, "angle_from_the_leaving_atom": 93}, {"atoms": "Si2–O3", "group": "OH", "length_ang": 1.687, "bond_order": 0.69, "charge": -0.86, "hydrogen_bonds_accepted": 1, "angle_from_the_leaving_atom": 94}, {"atoms": "Si2–C4", "group": "C(C)(C)", "length_ang": 1.869, "bond_order": 0.71, "charge": -0.43, "angle_from_the_leaving_atom": 97}, {"atoms": "Si2–O16", "group": "O(P)", "length_ang": 1.907, "bond_order": 0.38, "charge": -0.96, "hydrogen_bonds_accepted": 0, "angle_from_the_leaving_atom": 173}]}, {"point": "saddle 2", "what": "Between the two ends of its descents, H31 moves from O17 to O10.", "unstable_mode_per_cm": "360i", "that_mode_mostly_changes": ["O10–H31", "O17–H31"], "free_energy_at_25_C_kJ_per_mol": {"ωB97M-V": 65.9, "PBE0-D3(BJ)": 62.2, "r²SCAN-D4": 57.4, "LC-ωPBE-D3(BJ)": 60.0, "ωB97M-V in C-PCM": 71.5}, "energy_without_thermal_terms_by_ωB97M-V_kJ_per_mol": 0.4, "centre": "Si2", "centre's_charge": 1.77, "centre's_neighbours": [{"atoms": "Si2–O10", "group": "O(Si), which leaves", "length_ang": 1.833, "bond_order": 0.45, "charge": -0.93, "hydrogen_bonds_accepted": 1}, {"atoms": "Si2–O1", "group": "OH", "length_ang": 1.675, "bond_order": 0.71, "charge": -0.88, "hydrogen_bonds_accepted": 1, "angle_from_the_leaving_atom": 90}, {"atoms": "Si2–O3", "group": "OH", "length_ang": 1.666, "bond_order": 0.73, "charge": -0.89, "hydrogen_bonds_accepted": 0, "angle_from_the_leaving_atom": 87}, {"atoms": "Si2–C4", "group": "C(C)(C)", "length_ang": 1.867, "bond_order": 0.71, "charge": -0.42, "angle_from_the_leaving_atom": 92}, {"atoms": "Si2–O16", "group": "O(P)", "length_ang": 1.88, "bond_order": 0.44, "charge": -0.99, "hydrogen_bonds_accepted": 0, "angle_from_the_leaving_atom": 174}], "other_changing_bonds": [{"atoms": "O10–H31", "length_ang": 1.274, "bond_order": 0.35}, {"atoms": "O17–H31", "length_ang": 1.15, "bond_order": 0.48}]}, {"point": "intermediate 2", "what": "an adduct", "molecules": "Si₂C₆H₁₃PO₇ + 3 H₂O", "free_energy_at_25_C_kJ_per_mol": {"ωB97M-V": 58.8, "PBE0-D3(BJ)": 59.6, "r²SCAN-D4": 57.6, "LC-ωPBE-D3(BJ)": 55.6, "ωB97M-V in C-PCM": 58.9}, "energy_without_thermal_terms_by_ωB97M-V_kJ_per_mol": -9.7, "centre": "Si2", "centre's_charge": 1.78, "centre's_neighbours": [{"atoms": "Si2–O10", "group": "OH(Si), which leaves", "length_ang": 1.959, "bond_order": 0.35, "charge": -0.84, "hydrogen_bonds_accepted": 0}, {"atoms": "Si2–O1", "group": "OH", "length_ang": 1.666, "bond_order": 0.73, "charge": -0.88, "hydrogen_bonds_accepted": 1, "angle_from_the_leaving_atom": 87}, {"atoms": "Si2–O3", "group": "OH", "length_ang": 1.659, "bond_order": 0.74, "charge": -0.88, "hydrogen_bonds_accepted": 0, "angle_from_the_leaving_atom": 83}, {"atoms": "Si2–C4", "group": "C(C)(C)", "length_ang": 1.86, "bond_order": 0.73, "charge": -0.43, "angle_from_the_leaving_atom": 89}, {"atoms": "Si2–O16", "group": "O(P)", "length_ang": 1.804, "bond_order": 0.5, "charge": -0.98, "hydrogen_bonds_accepted": 0, "angle_from_the_leaving_atom": 174}]}, {"point": "saddle 3", "what": "Between the two ends of its descents, Si2–O10 breaks.", "unstable_mode_per_cm": "78i", "that_mode_mostly_changes": ["Si2–O10"], "free_energy_at_25_C_kJ_per_mol": {"ωB97M-V": 63.8, "PBE0-D3(BJ)": 67.0, "r²SCAN-D4": 66.1, "LC-ωPBE-D3(BJ)": 64.2, "ωB97M-V in C-PCM": 67.4}, "energy_without_thermal_terms_by_ωB97M-V_kJ_per_mol": -4.9, "centre": "Si2", "centre's_charge": 1.8, "centre's_neighbours": [{"atoms": "Si2–O10", "group": "OH(Si), which leaves", "length_ang": 2.293, "bond_order": 0.19, "charge": -0.87, "hydrogen_bonds_accepted": 0}, {"atoms": "Si2–O1", "group": "OH", "length_ang": 1.646, "bond_order": 0.75, "charge": -0.88, "hydrogen_bonds_accepted": 0, "angle_from_the_leaving_atom": 78}, {"atoms": "Si2–O3", "group": "OH", "length_ang": 1.646, "bond_order": 0.75, "charge": -0.88, "hydrogen_bonds_accepted": 1, "angle_from_the_leaving_atom": 82}, {"atoms": "Si2–C4", "group": "C(C)(C)", "length_ang": 1.849, "bond_order": 0.75, "charge": -0.45, "angle_from_the_leaving_atom": 83}, {"atoms": "Si2–O16", "group": "O(P)", "length_ang": 1.735, "bond_order": 0.57, "charge": -0.97, "hydrogen_bonds_accepted": 0, "angle_from_the_leaving_atom": 174}], "other_imaginary_modes_counted_as_real_per_cm": ["43i", "10i"]}, {"point": "the products' complex", "molecules": "SiC₆H₉PO₆ + SiH₄O + 3 H₂O", "free_energy_at_25_C_kJ_per_mol": {"ωB97M-V": 21.3, "PBE0-D3(BJ)": 13.4, "r²SCAN-D4": 14.2, "LC-ωPBE-D3(BJ)": 19.0, "ωB97M-V in C-PCM": 17.3}, "energy_without_thermal_terms_by_ωB97M-V_kJ_per_mol": -50.9, "centre": "Si2", "centre's_charge": 1.84, "centre's_neighbours": [{"atoms": "Si2–O10", "group": "OH(Si), which leaves", "length_ang": 4.032, "bond_order": 0, "charge": -0.89, "hydrogen_bonds_accepted": 1}, {"atoms": "Si2–O1", "group": "OH", "length_ang": 1.623, "bond_order": 0.8, "charge": -0.92, "hydrogen_bonds_accepted": 0}, {"atoms": "Si2–O3", "group": "OH", "length_ang": 1.645, "bond_order": 0.74, "charge": -0.88, "hydrogen_bonds_accepted": 1}, {"atoms": "Si2–C4", "group": "C(C)(C)", "length_ang": 1.841, "bond_order": 0.76, "charge": -0.47}, {"atoms": "Si2–O12", "group": "O(P)", "length_ang": 1.658, "bond_order": 0.66, "charge": -0.97, "hydrogen_bonds_accepted": 0}]}], "barrier": {"at_25_C_kJ_per_mol": {"ωB97M-V": 65.9, "PBE0-D3(BJ)": 67.0, "r²SCAN-D4": 66.1, "LC-ωPBE-D3(BJ)": 64.2, "ωB97M-V in C-PCM": 71.5}, "range_over_the_methods_kJ_per_mol": 7.3, "that_range_as_percent_of_ωB97M-V's_barrier": 11, "by_ωB97M-V_it_runs": "from the separate reactants to saddle 2", "its_parts_by_ωB97M-V_kJ_per_mol": {"energy_in_a_vacuum": -64.8, "the_continuum": 65.2, "zero_point_energy": 4.5, "thermal_enthalpy": -3.8, "minus_T_times_entropy": 64.9}, "the_same_rise_by_the_structures'_B3LYP-D4_kJ_per_mol": 70.1}, "rates": [{"celsius": 25, "barrier_by_ωB97M-V_kJ_per_mol": 65.9, "log10_of_the_rate_per_second_with_1_mol_per_L_of_etchant": {"ωB97M-V": 1.2, "PBE0-D3(BJ)": 1.1, "r²SCAN-D4": 1.2, "LC-ωPBE-D3(BJ)": 1.5, "ωB97M-V in C-PCM": 0.3}, "log10_of_the_dilute_rate_constant_from_the_separate_reactants_by_ωB97M-V_L_per_mol_s": 1.2}, {"celsius": 80, "barrier_by_ωB97M-V_kJ_per_mol": 77.9, "log10_of_the_rate_per_second_with_1_mol_per_L_of_etchant": {"ωB97M-V": 1.3, "PBE0-D3(BJ)": 1.3, "r²SCAN-D4": 1.4, "LC-ωPBE-D3(BJ)": 1.7, "ωB97M-V in C-PCM": 0.5}}, {"celsius": 160, "barrier_by_ωB97M-V_kJ_per_mol": 95.2, "log10_of_the_rate_per_second_with_1_mol_per_L_of_etchant": {"ωB97M-V": 1.5, "PBE0-D3(BJ)": 1.6, "r²SCAN-D4": 1.7, "LC-ωPBE-D3(BJ)": 1.9, "ωB97M-V in C-PCM": 0.8}}], "another_path": {"mechanism": "associative: the centre takes a new group, and the bond breaks afterwards", "points": ["the reactants' complex", {"point": "saddle 4", "what": "Between the two ends of its descents, Si2–O16 forms, H30 moves from O19 to O10 and H38 moves from O18 to O19.", "unstable_mode_per_cm": "549i", "that_mode_mostly_changes": ["O10–H30", "O19–H30"], "free_energy_at_25_C_kJ_per_mol": {"ωB97M-V": 80.9, "PBE0-D3(BJ)": 77.4, "r²SCAN-D4": 74.9, "LC-ωPBE-D3(BJ)": 75.1, "ωB97M-V in C-PCM": 84.0}, "energy_without_thermal_terms_by_ωB97M-V_kJ_per_mol": 11.1, "centre": "Si2", "centre's_charge": 1.77, "centre's_neighbours": [{"atoms": "Si2–O10", "group": "O(Si), which leaves", "length_ang": 1.835, "bond_order": 0.44, "charge": -0.91, "hydrogen_bonds_accepted": 1}, {"atoms": "Si2–O1", "group": "OH", "length_ang": 1.659, "bond_order": 0.74, "charge": -0.89, "hydrogen_bonds_accepted": 0, "angle_from_the_leaving_atom": 88}, {"atoms": "Si2–O3", "group": "OH", "length_ang": 1.671, "bond_order": 0.71, "charge": -0.86, "hydrogen_bonds_accepted": 1, "angle_from_the_leaving_atom": 89}, {"atoms": "Si2–C4", "group": "C(C)(C)", "length_ang": 1.864, "bond_order": 0.72, "charge": -0.44, "angle_from_the_leaving_atom": 93}, {"atoms": "Si2–O16", "group": "O(P)", "length_ang": 1.882, "bond_order": 0.44, "charge": -0.98, "hydrogen_bonds_accepted": 0, "angle_from_the_leaving_atom": 175}], "other_changing_bonds": [{"atoms": "O10–H30", "length_ang": 1.208, "bond_order": 0.41}, {"atoms": "O18–H38", "length_ang": 1.566, "bond_order": 0.17}, {"atoms": "O19–H30", "length_ang": 1.206, "bond_order": 0.42}, {"atoms": "O19–H38", "length_ang": 1.021, "bond_order": 0.66}]}, "intermediate 2", "saddle 3", "the products' complex"], "barrier_at_25_C_kJ_per_mol": {"ωB97M-V": 80.9, "PBE0-D3(BJ)": 77.4, "r²SCAN-D4": 74.9, "LC-ωPBE-D3(BJ)": 75.1, "ωB97M-V in C-PCM": 84.0}}, "net_reaction": {"about": "That bond's reaction with the neutral reagent, between separate molecules in the continuum with no explicit water, each at 1 mol/L but for water, which is pure. Against eight measured equilibria, ωB97M-V's net reactions are 28 kJ/mol (109%) too favourable for the four in which HF replaces a borate's OH, and 6 (47%) off on average for the rest.", "smiles": "O=P(O)(O)O + O[Si](O)(O[SiH3])c1ccccc1 >> O=P(O)(O)O[Si](O)(O)c1ccccc1 + O[SiH3]", "free_energy_at_25_C_kJ_per_mol": {"ωB97M-V": 8.2, "PBE0-D3(BJ)": 7.7, "r²SCAN-D4": 8.9, "LC-ωPBE-D3(BJ)": 7.0, "CCSD(T)": 10.1, "ωB97M-V in C-PCM": 12.2}, "energy_without_thermal_terms_by_ωB97M-V_kJ_per_mol": 2.3}, "other_saddles_or_held_points": {"about": "These are the structures' own B3LYP-D4 energies, with no thermal terms, above the reactants' complex. None is on the paths above.", "list": [{"between": ["an adduct", "a side reaction's product"], "is_a_saddle": true, "energy_kJ_per_mol": 72.5, "changing_bonds_ang": ["Si–O 1.94", "O–H 1.14", "O–H 1.59", "O–H 1.29"]}, {"between": ["an adduct", "an adduct"], "is_a_saddle": true, "energy_kJ_per_mol": 73.9, "changing_bonds_ang": ["O–H 1.14", "O–H 1.29"]}, {"between": ["the products' complex", "an adduct"], "is_a_saddle": true, "energy_kJ_per_mol": 74.1, "changing_bonds_ang": ["Si–O 1.93", "O–H 1.02", "O–H 1.14", "O–H 1.28", "O–H 1.56"]}, {"between": ["the products' complex", "an adduct"], "is_a_saddle": true, "energy_kJ_per_mol": 77.8, "changing_bonds_ang": ["Si–O 1.99", "O–H 1.23", "O–H 1.53", "O–H 1.18", "O–H 1.03"]}]}, "starts_in_the_search": 7262, "series": ["Si(OH)₂R–OSiH₃, in which what changes is the group R on the centre", "Si(C₆H₅)(OH)₂–OSiH₃ with each etchant"], "structures_ang": {"the separate cluster": ["O -2.459 1.404 0.023", "Si -1.330 0.596 0.899", "O -1.122 1.272 2.387", "O -1.828 -0.916 1.258", "Si -1.733 -2.525 0.921", "C 0.217 0.562 -0.112", "C 0.314 1.187 -1.370", "C 1.500 1.130 -2.109", "C 2.609 0.443 -1.602", "C 2.530 -0.185 -0.354", "C 1.345 -0.126 0.383", "H -3.329 1.577 0.413", "H -0.831 2.196 2.429", "H -3.106 -3.080 0.894", "H -1.080 -2.733 -0.394", "H -0.943 -3.199 1.979", "H -0.545 1.724 -1.779", "H 1.559 1.621 -3.084", "H 3.536 0.398 -2.180", "H 3.395 -0.722 0.045", "H 1.301 -0.623 1.356"], "the reactants' complex": ["O 1.691 -0.317 2.305", "Si 1.421 -1.120 0.914", "O -0.047 -1.899 0.948", "C 1.337 -0.027 -0.576", "C 1.006 -0.567 -1.835", "C 0.943 0.247 -2.970", "C 1.207 1.619 -2.862", "C 1.534 2.171 -1.618", "C 1.600 1.353 -0.487", "O 2.613 -2.223 0.798", "Si 3.566 -3.179 -0.146", "O -2.109 -0.913 -0.350", "P -2.798 0.352 0.294", "O -1.669 1.405 0.593", "O -3.654 0.036 1.468", "O -3.628 0.962 -0.880", "O -2.336 -0.505 3.805", "O -2.250 1.565 -2.989", "O -0.470 1.176 2.908", "H 0.962 0.281 2.611", "H -0.248 -2.538 1.650", "H 0.791 -1.634 -1.937", "H 0.691 -0.188 -3.940", "H 1.159 2.256 -3.749", "H 1.739 3.241 -1.531", "H 1.855 1.797 0.479", "H 2.768 -4.309 -0.680", "H 4.669 -3.695 0.695", "H 4.117 -2.387 -1.272", "H -1.349 -1.312 0.169", "H -1.199 1.339 1.487", "H -3.094 1.207 -1.712", "H -2.874 -0.234 4.564", "H -2.904 -0.352 3.010", "H -2.187 2.528 -3.100", "H -1.330 1.270 -2.868", "H -1.125 0.595 3.390", "H -0.399 1.998 3.417"], "saddle 1": ["O 1.159 -1.512 -1.507", "Si 1.048 -1.257 0.136", "O 2.426 -0.733 0.907", "C -0.563 -0.556 0.725", "C -1.762 -1.091 0.217", "C -3.005 -0.613 0.649", "C -3.065 0.406 1.607", "C -1.882 0.938 2.131", "C -0.644 0.461 1.692", "O 0.992 -2.847 0.661", "Si 0.150 -3.851 1.647", "O 1.303 2.481 -2.658", "P 1.148 2.305 -1.091", "O -0.241 2.927 -0.699", "O 2.201 3.270 -0.461", "O 1.327 0.894 -0.690", "O 3.564 1.802 1.166", "O -0.024 0.241 -3.314", "O -2.075 1.510 -1.885", "H 1.143 -2.450 -1.754", "H 2.837 -1.409 1.468", "H -1.734 -1.885 -0.535", "H -3.925 -1.036 0.238", "H -4.034 0.783 1.946", "H -1.925 1.731 2.882", "H 0.272 0.895 2.101", "H 1.045 -4.963 2.049", "H -1.028 -4.410 0.940", "H -0.316 -3.136 2.862", "H 0.865 1.707 -3.119", "H -1.021 2.422 -1.119", "H 3.463 2.046 2.099", "H 2.790 2.768 0.215", "H 3.134 0.915 1.079", "H -0.105 -0.184 -4.181", "H 0.400 -0.423 -2.715", "H -2.431 0.881 -1.234", "H -1.484 0.970 -2.459"], "intermediate 1": ["O 0.996 -1.491 -1.649", "Si 1.037 -1.027 -0.027", "O 2.495 -0.723 0.766", "C -0.558 -0.435 0.746", "C -1.786 -0.989 0.335", "C -2.997 -0.558 0.890", "C -2.998 0.430 1.882", "C -1.786 0.979 2.313", "C -0.581 0.554 1.744", "O 0.952 -2.670 0.530", "Si 0.179 -3.580 1.637", "O 1.288 2.291 -2.696", "P 1.137 2.144 -1.137", "O -0.249 2.727 -0.725", "O 2.198 3.072 -0.501", "O 1.330 0.716 -0.746", "O 3.662 1.705 1.039", "O -0.127 0.200 -3.449", "O -2.114 1.397 -1.892", "H 0.871 -2.447 -1.750", "H 2.795 -1.470 1.303", "H -1.805 -1.765 -0.436", "H -3.939 -0.994 0.549", "H -3.941 0.767 2.320", "H -1.780 1.747 3.091", "H 0.355 1.008 2.081", "H 1.040 -4.741 1.985", "H -1.109 -4.105 1.113", "H -0.107 -2.821 2.884", "H 0.791 1.549 -3.168", "H -1.044 2.238 -1.159", "H 2.836 2.565 0.159", "H 3.252 0.799 0.986", "H 3.582 1.975 1.967", "H -0.181 -0.172 -4.342", "H 0.275 -0.501 -2.869", "H -2.411 0.736 -1.242", "H -1.559 0.889 -2.530"], "saddle 2": ["O -1.951 -0.937 -0.692", "Si -1.140 -0.080 0.496", "O -1.834 0.335 1.953", "C 0.610 0.427 0.091", "C 1.274 -0.108 -1.027", "C 2.585 0.269 -1.338", "C 3.262 1.187 -0.528", "C 2.618 1.729 0.591", "C 1.303 1.354 0.893", "O -1.831 1.482 -0.171", "Si -2.927 2.509 0.550", "O -0.539 -4.085 2.017", "P -0.182 -3.070 0.836", "O -0.908 -3.516 -0.385", "O 1.378 -3.144 0.638", "O -0.549 -1.662 1.321", "O -1.035 2.069 -2.383", "O 2.838 -1.460 1.981", "O -1.712 -0.217 -3.316", "H -1.769 -1.902 -0.705", "H -1.734 -0.330 2.650", "H 0.765 -0.832 -1.669", "H 3.081 -0.157 -2.214", "H 4.287 1.481 -0.767", "H 3.140 2.446 1.230", "H 0.813 1.793 1.767", "H -4.172 1.801 0.920", "H -2.352 3.190 1.732", "H -3.241 3.531 -0.480", "H -0.083 -3.913 2.859", "H -1.387 1.824 -1.315", "H 1.929 -2.487 1.181", "H -0.064 2.143 -2.373", "H -1.265 1.216 -2.901", "H 2.539 -0.556 1.778", "H 2.710 -1.553 2.939", "H -1.884 -0.553 -2.398", "H -2.571 -0.225 -3.764"], "intermediate 2": ["O -1.944 -0.947 -0.666", "Si -1.096 -0.172 0.540", "O -1.829 0.358 1.931", "C 0.616 0.408 0.102", "C 1.274 -0.110 -1.028", "C 2.566 0.311 -1.362", "C 3.225 1.253 -0.565", "C 2.586 1.774 0.566", "C 1.290 1.356 0.893", "O -1.822 1.501 -0.179", "Si -2.952 2.520 0.548", "O -0.557 -4.092 2.095", "P -0.220 -3.118 0.880", "O -0.993 -3.564 -0.308", "O 1.328 -3.200 0.642", "O -0.559 -1.689 1.354", "O -0.902 2.168 -2.452", "O 2.833 -1.512 1.902", "O -1.660 -0.261 -3.330", "H -1.810 -1.920 -0.691", "H -1.813 -0.268 2.669", "H 0.777 -0.849 -1.660", "H 3.060 -0.099 -2.247", "H 4.236 1.581 -0.823", "H 3.096 2.508 1.195", "H 0.801 1.779 1.775", "H -4.169 1.759 0.892", "H -2.377 3.186 1.734", "H -3.263 3.532 -0.489", "H -0.059 -3.921 2.914", "H -1.428 1.797 -1.089", "H 1.905 -2.538 1.159", "H 0.068 2.185 -2.408", "H -1.129 1.327 -2.932", "H 2.502 -0.612 1.731", "H 2.774 -1.618 2.865", "H -1.831 -0.541 -2.399", "H -2.527 -0.273 -3.764"], "saddle 3": ["O -0.818 -2.647 0.071", "Si -0.659 -1.045 -0.272", "O -0.412 -0.601 -1.837", "C 0.096 0.053 1.010", "C 0.342 -0.418 2.313", "C 0.882 0.424 3.288", "C 1.183 1.755 2.977", "C 0.939 2.241 1.687", "C 0.399 1.395 0.712", "O 1.491 -1.809 -0.491", "Si 2.010 -3.305 0.027", "O -2.900 1.729 -0.735", "P -3.298 0.532 0.213", "O -2.952 1.084 1.660", "O -4.720 0.137 0.173", "O -2.341 -0.645 -0.119", "O -2.360 0.830 -3.164", "O 3.225 0.161 -0.708", "O 1.639 1.040 -2.731", "H -1.716 -2.942 0.283", "H -1.166 -0.183 -2.315", "H 0.113 -1.456 2.570", "H 1.069 0.042 4.295", "H 1.606 2.414 3.739", "H 1.171 3.279 1.439", "H 0.217 1.788 -0.291", "H 3.489 -3.324 -0.105", "H 1.429 -4.360 -0.829", "H 1.657 -3.545 1.445", "H -2.749 1.472 -1.693", "H -2.027 1.363 1.795", "H 2.173 -1.071 -0.540", "H -1.981 1.442 -3.816", "H -3.099 0.391 -3.617", "H 3.117 0.742 0.061", "H 2.739 0.616 -1.443", "H 1.317 1.948 -2.624", "H 0.895 0.470 -2.425"], "the products' complex": ["O 1.157 -1.173 1.583", "Si 0.026 -0.017 1.439", "O -0.780 0.141 2.864", "C 0.684 1.573 0.785", "C -0.126 2.726 0.769", "C 0.337 3.917 0.205", "C 1.620 3.974 -0.352", "C 2.439 2.841 -0.339", "C 1.975 1.649 0.227", "O 0.316 -0.820 -2.502", "Si 0.386 0.736 -3.074", "O -1.169 -0.500 0.397", "P -2.074 -1.688 -0.097", "O -3.517 -1.352 0.394", "O -1.646 -2.965 0.695", "O -1.996 -1.818 -1.575", "O 0.414 -4.229 -0.123", "O 1.966 -2.108 -0.795", "O -3.507 -0.456 2.818", "H 1.571 -1.517 0.747", "H -2.559 -0.229 2.961", "H -1.133 2.694 1.195", "H -0.303 4.803 0.199", "H 1.982 4.906 -0.795", "H 3.442 2.884 -0.771", "H 2.624 0.770 0.228", "H 1.822 1.072 -3.181", "H -0.244 0.822 -4.417", "H -0.305 1.680 -2.166", "H -0.564 -1.189 -2.215", "H -0.351 0.556 3.628", "H -0.820 -3.475 0.346", "H 0.214 -4.769 -0.904", "H 1.053 -3.539 -0.434", "H 1.454 -1.602 -1.479", "H 2.887 -2.131 -1.095", "H -3.706 -1.146 3.471", "H -3.571 -1.023 1.364"], "saddle 4": ["O -0.862 1.915 1.119", "Si -0.673 0.359 0.577", "O -1.960 -0.565 0.047", "C 1.035 -0.386 0.517", "C 1.220 -1.774 0.376", "C 2.503 -2.330 0.368", "C 3.626 -1.508 0.518", "C 3.459 -0.127 0.665", "C 2.174 0.429 0.655", "O -0.529 1.050 -1.118", "Si -0.813 2.620 -1.619", "O -1.104 -0.959 4.776", "P -0.419 -0.204 3.706", "O 1.125 -0.605 3.723", "O -0.461 1.386 3.917", "O -0.974 -0.353 2.292", "O -3.603 -0.209 -2.098", "O -1.946 -1.192 -3.989", "O 0.242 -0.483 -2.814", "H -0.911 2.047 2.080", "H -2.366 -1.114 0.734", "H 0.353 -2.432 0.275", "H 2.628 -3.410 0.251", "H 4.628 -1.943 0.521", "H 4.332 0.521 0.784", "H 2.061 1.512 0.761", "H -2.181 3.051 -1.259", "H -0.683 2.578 -3.096", "H 0.193 3.554 -1.069", "H -0.135 0.270 -1.952", "H 1.649 -0.265 2.973", "H -0.154 1.707 4.782", "H -3.817 0.732 -2.183", "H -3.016 -0.273 -1.304", "H -2.617 -0.798 -3.368", "H -2.074 -0.737 -4.836", "H 0.654 -1.260 -2.398", "H -0.585 -0.807 -3.316"]}, "run_times": ["search by a learned potential (OrbMol-v2) plus a model of solvation (38 atoms): 972 s on 32 vCPUs (AMD EPYC).", "convergence of saddles, with the descents to their ends, by B3LYP-D4 in C-PCM water, in PySCF, 9 runs (38 atoms): 1,090 to 3,098 s each on 16 vCPUs (AMD EPYC, Intel Xeon).", "relaxation of the lowest candidates by B3LYP-D4 in C-PCM water, in PySCF, 5 runs (38 atoms): 212 to 1,447 s each on 16 vCPUs (AMD EPYC, Intel Xeon).", "vibrations by B3LYP-D4 in C-PCM water, in PySCF, 16 runs (38 atoms): 868 to 1,348 s each on 32 vCPUs (AMD EPYC, Intel Xeon).", "def2-TZVPD single points in PySCF, in four functionals in SMD water, and in ωB97M-V also in C-PCM and a vacuum, 10 runs (38 atoms): 800 to 1,329 s each on 16 vCPUs (AMD EPYC, Intel Xeon).", "search by a learned potential (OrbMol-v2) plus a model of solvation, 3 runs (17 to 23 atoms): 300 to 441 s each on 16 vCPUs (AMD EPYC, Intel Xeon).", "relaxation of the lowest candidates by B3LYP-D4 in C-PCM water, in PySCF, 2 runs (21 to 23 atoms): 355 to 503 s each on 8 vCPUs (AMD EPYC).", "vibrations by B3LYP-D4 in C-PCM water, in PySCF, 3 runs (17 to 23 atoms): 212 to 728 s each on 16 vCPUs (AMD EPYC).", "relaxation of the lowest candidates by B3LYP-D4 in C-PCM water, in PySCF, 3 runs (6 to 17 atoms): 17 to 276 s each on 4 vCPUs (AMD EPYC).", "search by a learned potential (OrbMol-v2) plus a model of solvation, 2 runs (6 to 8 atoms): 18 to 161 s each on 4 vCPUs (AMD EPYC).", "vibrations by B3LYP-D4 in C-PCM water, in PySCF, 2 runs (6 to 8 atoms): 21 to 79 s each on 4 vCPUs (AMD EPYC).", "def2-TZVPD single points in PySCF, in four functionals in SMD water, and in ωB97M-V also in C-PCM and a vacuum, 5 runs (6 to 23 atoms): 39 to 1,015 s each on 4 vCPUs (AMD EPYC)."]}